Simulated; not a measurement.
{"formula": "ZrSe3", "space_group": "P2_1/m", "property": "an insulator's onset of absorption, refractive index and limiting solar efficiency", "method": {"name": "an absorption spectrum, starting from the crystal as relaxed in r²SCAN+rVV10", "program": "dft", "settings": {"gap": "own", "wavelength": 589, "thickness": 500}, "run_in": "r²SCAN+rVV10", "by_quantity": ["optical gap: r²SCAN+rVV10 with independent particles and r²SCAN+rVV10's gap, where absorption reaches 1 per μm; by direct transitions alone, 0.60 eV above the indirect gap", "birefringence: r²SCAN+rVV10 with independent particles and r²SCAN+rVV10's gap, at long wavelengths; in size", "electronic permittivity: r²SCAN+rVV10 with independent particles and r²SCAN+rVV10's gap; a mean over directions", "refractive index: r²SCAN+rVV10 with independent particles and r²SCAN+rVV10's gap, at long wavelengths; a mean over directions"], "in_general": "Direct transitions are summed as independent particles, usually on r²SCAN's bands, and all are moved by one shift, to the chosen method's least direct gap. Excitons, local fields, phonons and spin–orbit coupling are left out. Abbe numbers are typically a quarter too high, and absorption near the edge is often only half the measured. The DFT code gives the shifted dielectric function and the gap's transitions, from few k-points, since it interpolates by k·p theory. Our own scripts work out the absorption, indices, Kane energy and a film's limiting efficiency under NREL's ASTM G173 spectrum."}, "notes": ["Local fields would lower the index and the absorption most for light polarised perpendicular to its layers."], "values": {"photon_energy_at_which_absorption_reaches_1_per_μm_in_eV": "1.21 (by direct transitions alone, 0.60 eV above the indirect gap)", "height_of_the_onset_of_absorption_above_the_band_gap_in_eV": 0.6, "Kane_energy_of_the_transition_across_the_least_direct_gap_in_eV": 0.0, "spread_of_the_onset_of_absorption_between_polarisations_in_eV": 0.3, "absorption_coefficient_at_589_nm_in_per_μm": 13.15, "limiting_solar_efficiency_of_a_film_500_nm_thick_in_%": 12.2, "refractive_index_at_589_nm": 3.49, "refractive_index_at_589_nm_if_that_lies_below_the_direct_gap": null, "long-wave_refractive_index_by_independent_particles": 3.26, "electronic_permittivity_by_independent_particles": 10.63, "birefringence_at_589_nm": 1.132, "birefringence_at_589_nm_if_that_lies_below_the_direct_gap": null, "long-wave_birefringence_by_independent_particles": 0.673, "Abbe_number": null}, "structure": {"cell": {"a": 5.438, "b": 3.762, "c": 9.494, "beta": 97.56}, "sites": [["Zr", "2e", 0.2144, 0.25, 0.3435], ["Se", "2e", 0.0446, 0.25, 0.8267], ["Se", "2e", 0.6141, 0.25, 0.8326], ["Se", "2e", 0.737, 0.25, 0.4456]], "relaxed_in": "r²SCAN+rVV10", "starting_structure": "a measured one from the Crystallography Open Database"}, "notes_on_the_results": {"notes": ["Optical spectrum by independent particles, in the DFT code with r²SCAN+rVV10, without excitons, local fields, phonons or spin–orbit coupling. The least direct gap is the same as in r²SCAN+rVV10, 0.90 eV. The band gap in r²SCAN+rVV10 is 0.61 eV, and without phonons nothing is absorbed between the two.", "The transition across r²SCAN+rVV10's least direct gap, at the zone-boundary point k = (0.5, 0, 0), is forbidden or nearly so: its Kane energy 2|p|²/m is under 0.01 eV. The first one at that point whose mean Kane energy is 1 eV or more lies 1.87 eV higher.", "Averaged over polarisations, absorption reaches 1 per μm (10⁴ cm⁻¹) at 1.21 eV, which is 0.60 eV above the band gap of 0.61 eV, and 10 per μm at 1.66 eV. At 589 nm (2.10 eV) it is 13 per μm. Direct absorption that is under 1 per μm, but can still matter in a thick piece, begins at the least direct gap of 0.90 eV.", "Some polarisation reaches 1 per μm at 1.14 eV, and at 1.44 eV all of them do, a spread of 0.30 eV. The first polarisation lies along a and the last perpendicular to the ab plane, 87° apart.", "Up to 8 eV, the mean ε₂ has peaks of 17 at 4.0 eV and 10 at 5.6 eV.", "With the ions held, the mean permittivity is 10.63 in the static limit, for a long-wave index of 3.26 and a birefringence of 0.673. At 589 nm the mean refractive index is 3.49 (3.02 along b, 3.22 perpendicular to the ab plane and 4.15 along a), with a birefringence of 1.132. That photon's energy lies above the direct gap, so the index there is the real part of a complex one, and can change fast with the wavelength. The mean index rises by 0.0499 from 656 to 486 nm, for an Abbe number of 50.0, which doesn't count, since the crystal absorbs at or near those wavelengths.", "Sunlight (AM1.5G) offers 61.9 mA/cm² above the band gap of 0.61 eV, of which a film 500 nm thick on a mirror, with no reflection at its front, absorbs 40.3 by direct transitions. With only the radiative loss of a perfect absorber with that gap, the film's efficiency would be 12.2%."]}, "run_times": {"this_calculation": ["r²SCAN+rVV10 single point with independent-particle optics, 2 runs (8 atoms, 168 k-points): 1.7 min (1 k-point for the optics, 23 empty bands) and 12 min (46 empty bands) on 4 vCPUs (Intel Xeon)."]}}